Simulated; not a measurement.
{"material": "amorphous Si₁O₀.₄₄N₁.₀₄ on monolayer MoS₂", "family": "amorphous insulators on monolayer channels", "design": {"channel": "MoS2", "host": "Si", "guest": null, "share": 0.5, "nitrogen": 0.7}, "what": "one periodic stack of amorphous Si₁O₀.₄₄N₁.₀₄ and monolayer MoS₂, with two interfaces", "formula": "Mo12H8N60O26S24Si56", "method": "A stack is periodic, with one perfect trigonal prismatic sheet of 12 formula units between the two faces of a film of the insulator. The film was melted and quenched alone by the learned potential PET-MAD, with every mass set to 25 u, and four hydrogens on each face, which extra anions balance (two H₂O in an oxide). Restraints kept it within 21 Å, the anions apart, and each hydrogen on an anion near its face. That potential, with D3's dispersion, laid the sheet on the film and set the stack's height. Then r²SCAN+rVV10 relaxed its atoms for up to about eight steps at Γ, and r²SCAN at one other k-point lined up the sheet and the film's middle by the potentials at their atoms. The insulator's edges are medians over 5 cells of the glass alone, which PET-MAD quenched and r²SCAN relaxed. They are from PBE0 with 1/ε∞ of exact exchange, in one snapshot of PET-MAD's zero-point and 300 K vibrations. The sheet is cut from the 2H crystal, as r²SCAN+rVV10 relaxes that. Its edges are the free sheet's in HSE06, each moved as spin–orbit coupling moves r²SCAN's. The code is our DFT code, but for the crystal, the spin–orbit shifts and the glass's ε∞, which are VASP's.", "check_against_measurements": {"summary": "This method failed its check, against 20 barriers for holes by photoemission on MoS₂ and WS₂ of one or more layers. A change of insulator was 1.31 eV off (root mean square), where 0.5 was allowed and predicting no change gives 1.28. The values were 1.0 eV off, and the worst, one each of TiO₂ and ZnO, 2.5 eV. Three changes of channel on silica were 0.95 eV off, against 0.57. Six conduction edges by internal photoemission were from 0.4 eV too low to 1.4 eV too high. These figures are from before hydrogen was tethered to the anions in the melt. The channel's gap, which the barrier for electrons subtracts, is unchecked, as are the density, the permittivity and the bonds.", "properties": {}}, "caveats": ["The barriers rest on the dipoles of the film's faces, which the potential and the assumed amount of hydrogen set, and the standard errors leave that out. The potential feels no long-range field, and nothing keeps a film unpolarised. So a stack's barriers are for the film's middle, between faces whose own can differ by 2 eV. An insulator that is grown on a sheet may meet it quite differently, and its screening of the sheet's gap isn't included.", "A stack has a gap if r²SCAN gives it over 0.3 eV at its one k-point. The others are averaged in, and the mean is unsound if they are the majority.", "By our own rule, a cell is partly crystallised if its cations' strongest Bragg peak is over half a perfect crystal's. Glassy ones have 0.15 to 0.4 of it, and some lie between.", "The hybrid's gaps of these glasses can miss those of real films by about 2 eV either way. Silica's is 9.9 eV against a measured 8.9 (Afanas'ev and Stesmans, 2000).", "The quick quench leaves defects in some films, such as molecules of water, or silicon with under four anions."], "this_stack": {"electron_barrier_ev": 2.399, "hole_barrier_ev": 1.301, "r2scan_gap_at_one_k_point_ev": 1.05}, "mean_of_all_stacks": {"electron_barrier_ev": null, "hole_barrier_ev": null, "percent_with_a_gap": 43.75}, "partly_crystallised": false, "strongest_bragg_peak_of_the_cations": 0.248, "closest_pair_across_without_hydrogen": {"atoms": "S–O", "angstrom": 2.85}, "hydrogens_on_no_anion": 0, "oxygens_with_two_or_more_hydrogens": 0, "silicons_with_under_four_anions": 10, "quench_ps": 13.8, "structure_from_learned_potential": {"lattice_angstrom": [[11.0, 0.0, 0.0], [-5.5, 9.526, 0.0], [0.0, 0.0, 27.458]], "sites_fractional": [["Mo", 0.1766, 0.6612, 0.0522], ["S", 0.8416, 0.3301, 0.995], ["S", 0.8419, 0.3272, 0.1084], ["Mo", 0.3415, 0.9954, 0.0505], ["S", 0.0099, 0.6606, 0.9967], ["S", 0.0099, 0.6631, 0.1089], ["Mo", 0.1737, 0.1614, 0.0506], ["S", 0.8399, 0.8299, 0.996], ["S", 0.842, 0.8306, 0.1083], ["Mo", 0.3397, 0.4939, 0.0515], ["S", 0.007, 0.162, 0.9942], ["S", 0.0092, 0.163, 0.1079], ["Mo", 0.5082, 0.829, 0.0515], ["S", 0.1747, 0.495, 0.9946], ["S", 0.1735, 0.4936, 0.1081], ["Mo", 0.5067, 0.3274, 0.0516], ["S", 0.1731, 0.9939, 0.994], ["S", 0.1755, 0.9963, 0.1074], ["Mo", 0.6737, 0.6627, 0.0525], ["S", 0.3415, 0.3286, 0.9945], ["S", 0.3392, 0.3259, 0.1074], ["Mo", 0.8413, 0.997, 0.0516], ["S", 0.5079, 0.6612, 0.9952], ["S", 0.5052, 0.6614, 0.1082], ["Mo", 0.6754, 0.1619, 0.0513], ["S", 0.3416, 0.8275, 0.9945], ["S", 0.3429, 0.8313, 0.1072], ["Mo", 0.842, 0.4946, 0.0527], ["S", 0.5094, 0.1632, 0.9944], ["S", 0.5078, 0.1608, 0.1078], ["Mo", 0.0081, 0.8288, 0.0517], ["S", 0.6753, 0.4967, 0.9969], ["S", 0.6732, 0.4947, 0.109], ["Mo", 0.0081, 0.3284, 0.0511], ["S", 0.6748, 0.9955, 0.9947], ["S", 0.6751, 0.9962, 0.1079], ["Si", 0.9749, 0.248, 0.2899], ["N", 0.5787, 0.9357, 0.223], ["Si", 0.6595, 0.0412, 0.5841], ["N", 0.0931, 0.4248, 0.8428], ["N", 0.0872, 0.8969, 0.3937], ["Si", 0.9881, 0.7418, 0.8696], ["N", 0.0874, 0.9124, 0.8524], ["N", 0.1822, 0.2645, 0.4571], ["N", 0.0603, 0.131, 0.6082], ["Si", 0.4502, 0.7252, 0.5834], ["N", 0.8408, 0.9275, 0.8403], ["Si", 0.6397, 0.5679, 0.4834], ["N", 0.2191, 0.6744, 0.7795], ["N", 0.799, 0.8673, 0.3925], ["N", 0.4993, 0.2223, 0.5183], ["O", 0.6772, 0.3686, 0.659], ["N", 0.3039, 0.4067, 0.2119], ["Si", 0.2406, 0.428, 0.331], ["N", 0.0028, 0.9799, 0.7579], ["Si", 0.1358, 0.6043, 0.4681], ["Si", 0.1874, 0.6125, 0.8397], ["N", 0.6662, 0.1038, 0.5268], ["O", 0.9812, 0.798, 0.4859], ["N", 0.4101, 0.2295, 0.248], ["Si", 0.4827, 0.9159, 0.4171], ["Si", 0.1516, 0.9167, 0.3332], ["N", 0.3363, 0.4489, 0.3796], ["O", 0.5866, 0.7295, 0.6116], ["N", 0.4222, 0.7446, 0.702], ["N", 0.4133, 0.2915, 0.6135], ["Si", 0.9434, 0.8997, 0.3694], ["O", 0.407, 0.6231, 0.5368], ["N", 0.0811, 0.5394, 0.5292], ["Si", 0.8616, 0.8756, 0.7277], ["Si", 0.5219, 0.9546, 0.5066], ["Si", 0.1495, 0.1341, 0.4933], ["Si", 0.9229, 0.3887, 0.5452], ["Si", 0.6666, 0.2544, 0.5208], ["O", 0.1866, 0.7709, 0.4667], ["Si", 0.2344, 0.173, 0.6074], ["N", 0.008, 0.9292, 0.3115], ["Si", 0.8842, 0.091, 0.8547], ["O", 0.6697, 0.5033, 0.7677], ["N", 0.498, 0.8938, 0.5684], ["Si", 0.2485, 0.2647, 0.2453], ["N", 0.5949, 0.134, 0.3083], ["Si", 0.3803, 0.5781, 0.2125], ["Si", 0.3104, 0.7566, 0.6652], ["N", 0.5147, 0.8309, 0.4682], ["O", 0.6355, 0.4238, 0.8884], ["N", 0.3436, 0.7977, 0.384], ["N", 0.8597, 0.8848, 0.6673], ["Si", 0.122, 0.5576, 0.5908], ["O", 0.1341, 0.7641, 0.3193], ["N", 0.6143, 0.6536, 0.8588], ["O", 0.9281, 0.1065, 0.2579], ["N", 0.8977, 0.8299, 0.585], ["N", 0.8112, 0.1857, 0.8546], ["Si", 0.1232, 0.8719, 0.4534], ["N", 0.2451, 0.5809, 0.3329], ["N", 0.0616, 0.1571, 0.845], ["Si", 0.2838, 0.0479, 0.2438], ["O", 0.5595, 0.477, 0.5342], ["Si", 0.3004, 0.0095, 0.6829], ["N", 0.2859, 0.6583, 0.6125], ["Si", 0.4283, 0.6552, 0.4789], ["O", 0.3179, 0.9453, 0.2107], ["N", 0.0933, 0.6685, 0.8748], ["Si", 0.7238, 0.1765, 0.3573], ["Si", 0.4768, 0.1997, 0.3074], ["Si", 0.6655, 0.871, 0.3651], ["Si", 0.3504, 0.632, 0.3871], ["N", 0.6672, 0.901, 0.3035], ["O", 0.1462, 0.6822, 0.6847], ["N", 0.3021, 0.0461, 0.3079], ["N", 0.7818, 0.9908, 0.5873], ["O", 0.7369, 0.7262, 0.506], ["Si", 0.9768, 0.9903, 0.2565], ["O", 0.9872, 0.3723, 0.254], ["Si", 0.3643, 0.6691, 0.7536], ["N", 0.8258, 0.8629, 0.2284], ["O", 0.5027, 0.5661, 0.4588], ["Si", 0.5725, 0.5651, 0.7418], ["N", 0.3503, 0.6562, 0.8627], ["Si", 0.7411, 0.7634, 0.8175], ["O", 0.993, 0.5304, 0.4336], ["N", 0.863, 0.4357, 0.802], ["Si", 0.2741, 0.7508, 0.3272], ["Si", 0.7211, 0.59, 0.8801], ["Si", 0.4365, 0.5681, 0.8432], ["O", 0.3623, 0.922, 0.6543], ["N", 0.7161, 0.3032, 0.3954], ["N", 0.5484, 0.6629, 0.2341], ["N", 0.8425, 0.6738, 0.829], ["O", 0.8646, 0.6785, 0.9141], ["O", 0.5231, 0.7174, 0.3787], ["Si", 0.6622, 0.842, 0.2442], ["O", 0.9492, 0.254, 0.5443], ["N", 0.1475, 0.0805, 0.2307], ["N", 0.6376, 0.0067, 0.3864], ["Si", 0.5903, 0.357, 0.3938], ["N", 0.3902, 0.8468, 0.2849], ["N", 0.703, 0.494, 0.4409], ["Si", 0.5101, 0.3344, 0.6692], ["Si", 0.8322, 0.5566, 0.7824], ["N", 0.7117, 0.753, 0.7553], ["N", 0.3145, 0.6788, 0.1986], ["O", 0.9667, 0.673, 0.7486], ["N", 0.2738, 0.5861, 0.4477], ["Si", 0.9428, 0.1115, 0.5625], ["Si", 0.776, 0.3375, 0.6236], ["Si", 0.3197, 0.334, 0.4225], ["N", 0.4299, 0.2659, 0.4268], ["N", 0.5062, 0.4691, 0.6936], ["Si", 0.8224, 0.4312, 0.4355], ["N", 0.4609, 0.0212, 0.4587], ["N", 0.3439, 0.3969, 0.8583], ["Si", 0.5649, 0.9732, 0.2857], ["O", 0.4204, 0.1714, 0.6946], ["N", 0.9805, 0.0306, 0.5147], ["N", 0.4433, 0.586, 0.7792], ["O", 0.7049, 0.1636, 0.6261], ["Si", 0.8975, 0.8464, 0.5217], ["O", 0.2656, 0.2207, 0.5449], ["N", 0.9685, 0.4344, 0.6135], ["N", 0.7624, 0.3716, 0.5642], ["N", 0.5338, 0.3473, 0.3375], ["O", 0.2206, 0.9095, 0.7316], ["N", 0.1841, 0.0177, 0.6411], ["Si", 0.7562, 0.8372, 0.613], ["O", 0.8151, 0.3415, 0.4853], ["Si", 0.0193, 0.9951, 0.8177], ["Si", 0.1338, 0.7363, 0.7387], ["N", 0.2246, 0.0346, 0.4786], ["N", 0.8855, 0.2269, 0.3395], ["Si", 0.3912, 0.8402, 0.2223], ["Si", 0.9118, 0.3469, 0.8332], ["Si", 0.4005, 0.1327, 0.4674], ["N", 0.1613, 0.2875, 0.2965], ["Si", 0.4507, 0.3206, 0.5525], ["Si", 0.0089, 0.9587, 0.629], ["Si", 0.1773, 0.3302, 0.8507], ["H", 0.5823, 0.5982, 0.2465], ["H", 0.8227, 0.7805, 0.2111], ["H", 0.0544, 0.402, 0.2278], ["H", 0.4786, 0.2895, 0.2217], ["H", 0.0757, 0.6197, 0.9079], ["H", 0.537, 0.3791, 0.879], ["H", 0.1865, 0.969, 0.8654], ["H", 0.4071, 0.752, 0.8784]]}, "structure_after_r2scan": {"lattice_angstrom": [[11.0, 0.0, 0.0], [-5.5, 9.526, 0.0], [0.0, 0.0, 27.458]], "sites_fractional": [["Mo", 0.2065, 0.6841, 0.0514], ["S", 0.8711, 0.3523, 0.9938], ["S", 0.8721, 0.3497, 0.1078], ["Mo", 0.372, 0.0178, 0.0501], ["S", 0.0399, 0.6841, 0.9957], ["S", 0.0403, 0.6851, 0.1088], ["Mo", 0.2048, 0.1842, 0.0499], ["S", 0.8712, 0.8522, 0.9951], ["S", 0.8729, 0.8524, 0.1082], ["Mo", 0.3708, 0.5161, 0.0505], ["S", 0.037, 0.1835, 0.993], ["S", 0.0396, 0.1855, 0.1075], ["Mo", 0.5388, 0.8514, 0.0509], ["S", 0.2053, 0.5179, 0.9933], ["S", 0.2033, 0.515, 0.1072], ["Mo", 0.5374, 0.3499, 0.0511], ["S", 0.204, 0.0163, 0.9933], ["S", 0.2063, 0.0192, 0.1071], ["Mo", 0.705, 0.685, 0.0519], ["S", 0.3725, 0.3508, 0.9933], ["S", 0.3703, 0.3488, 0.1071], ["Mo", 0.8717, 0.0184, 0.0511], ["S", 0.5388, 0.684, 0.9942], ["S", 0.5361, 0.6834, 0.1079], ["Mo", 0.7049, 0.1842, 0.0506], ["S", 0.3721, 0.8502, 0.9937], ["S", 0.373, 0.8526, 0.1072], ["Mo", 0.8723, 0.5177, 0.0518], ["S", 0.5388, 0.1849, 0.9936], ["S", 0.5377, 0.183, 0.1078], ["Mo", 0.0388, 0.8514, 0.0512], ["S", 0.7043, 0.5179, 0.9964], ["S", 0.7042, 0.5168, 0.1088], ["Mo", 0.038, 0.3506, 0.0499], ["S", 0.7053, 0.0177, 0.9939], ["S", 0.7053, 0.0183, 0.108], ["Si", 0.9673, 0.2415, 0.2895], ["N", 0.5702, 0.9284, 0.2232], ["Si", 0.6519, 0.0378, 0.5842], ["N", 0.0882, 0.4196, 0.8421], ["N", 0.0789, 0.8924, 0.3936], ["Si", 0.9848, 0.7372, 0.8699], ["N", 0.0836, 0.907, 0.8516], ["N", 0.1747, 0.2602, 0.4567], ["N", 0.0538, 0.1258, 0.6079], ["Si", 0.4427, 0.7203, 0.5831], ["N", 0.8357, 0.9225, 0.8405], ["Si", 0.6321, 0.5634, 0.4832], ["N", 0.2129, 0.6688, 0.7796], ["N", 0.7899, 0.8583, 0.393], ["N", 0.4903, 0.2177, 0.5184], ["O", 0.6699, 0.3664, 0.659], ["N", 0.2906, 0.3988, 0.2099], ["Si", 0.2291, 0.422, 0.3315], ["N", 0.9944, 0.9728, 0.7579], ["Si", 0.1287, 0.6, 0.4677], ["Si", 0.1827, 0.6079, 0.8398], ["N", 0.6581, 0.0998, 0.5269], ["O", 0.9729, 0.7929, 0.4858], ["N", 0.4033, 0.2259, 0.2478], ["Si", 0.4756, 0.9109, 0.4171], ["Si", 0.1443, 0.9128, 0.3331], ["N", 0.3273, 0.4431, 0.3793], ["O", 0.5796, 0.7251, 0.6117], ["N", 0.4149, 0.7369, 0.702], ["N", 0.4058, 0.2867, 0.6135], ["Si", 0.9342, 0.8929, 0.3689], ["O", 0.399, 0.6174, 0.537], ["N", 0.073, 0.5355, 0.5293], ["Si", 0.8544, 0.8695, 0.7272], ["Si", 0.5149, 0.9499, 0.5066], ["Si", 0.1411, 0.1293, 0.4927], ["Si", 0.9134, 0.3849, 0.5439], ["Si", 0.6579, 0.2501, 0.5205], ["O", 0.1788, 0.7664, 0.4669], ["Si", 0.2273, 0.1678, 0.6068], ["N", 0.0003, 0.9256, 0.3115], ["Si", 0.8784, 0.0863, 0.8535], ["O", 0.6639, 0.4978, 0.7681], ["N", 0.4918, 0.8891, 0.5684], ["Si", 0.24, 0.2595, 0.2449], ["N", 0.5879, 0.1284, 0.3088], ["Si", 0.3688, 0.5707, 0.2134], ["Si", 0.3033, 0.7503, 0.6652], ["N", 0.5056, 0.825, 0.4686], ["O", 0.6344, 0.4207, 0.8896], ["N", 0.3353, 0.7931, 0.3842], ["N", 0.8528, 0.8791, 0.6669], ["Si", 0.1128, 0.5522, 0.5909], ["O", 0.1254, 0.7598, 0.3191], ["N", 0.61, 0.6474, 0.859], ["O", 0.9204, 0.1015, 0.2566], ["N", 0.8901, 0.8266, 0.5844], ["N", 0.8079, 0.1832, 0.856], ["Si", 0.115, 0.8668, 0.4534], ["N", 0.2347, 0.5756, 0.3334], ["N", 0.0554, 0.1524, 0.844], ["Si", 0.277, 0.0438, 0.2439], ["O", 0.5536, 0.474, 0.5347], ["Si", 0.2931, 0.0035, 0.6827], ["N", 0.2782, 0.6534, 0.6124], ["Si", 0.4199, 0.6487, 0.4788], ["O", 0.3111, 0.9408, 0.2109], ["N", 0.0884, 0.6625, 0.8755], ["Si", 0.7183, 0.1705, 0.3572], ["Si", 0.4712, 0.1961, 0.3075], ["Si", 0.6579, 0.865, 0.3651], ["Si", 0.3417, 0.6271, 0.3868], ["N", 0.6597, 0.895, 0.3035], ["O", 0.1402, 0.6759, 0.6854], ["N", 0.2953, 0.0426, 0.3081], ["N", 0.7745, 0.9877, 0.5878], ["O", 0.7285, 0.7227, 0.5055], ["Si", 0.968, 0.9845, 0.2559], ["O", 0.9778, 0.3668, 0.2544], ["Si", 0.3582, 0.6635, 0.7537], ["N", 0.8168, 0.8551, 0.2283], ["O", 0.4943, 0.5596, 0.4591], ["Si", 0.5656, 0.5588, 0.7425], ["N", 0.3473, 0.6547, 0.8619], ["Si", 0.7358, 0.758, 0.8175], ["O", 0.9857, 0.5263, 0.4334], ["N", 0.858, 0.4326, 0.8034], ["Si", 0.2653, 0.746, 0.3274], ["Si", 0.7182, 0.5866, 0.8808], ["Si", 0.4319, 0.5639, 0.8436], ["O", 0.3556, 0.9158, 0.6547], ["N", 0.7098, 0.2971, 0.3955], ["N", 0.5371, 0.6544, 0.2353], ["N", 0.8384, 0.6695, 0.8294], ["O", 0.8629, 0.6752, 0.9143], ["O", 0.5147, 0.7117, 0.3791], ["Si", 0.653, 0.8342, 0.2444], ["O", 0.9427, 0.2515, 0.5455], ["N", 0.1396, 0.0748, 0.2307], ["N", 0.6309, 0.0011, 0.3866], ["Si", 0.5831, 0.3499, 0.3936], ["N", 0.3821, 0.8405, 0.285], ["N", 0.6947, 0.4867, 0.4414], ["Si", 0.5022, 0.3283, 0.6692], ["Si", 0.8264, 0.5522, 0.7827], ["N", 0.7057, 0.7465, 0.7554], ["N", 0.3066, 0.6739, 0.1982], ["O", 0.9602, 0.6673, 0.7487], ["N", 0.2658, 0.5807, 0.4476], ["Si", 0.9351, 0.1078, 0.5625], ["Si", 0.7694, 0.3352, 0.6232], ["Si", 0.3111, 0.3269, 0.4216], ["N", 0.4215, 0.2586, 0.4261], ["N", 0.4943, 0.4599, 0.6951], ["Si", 0.8152, 0.4255, 0.4352], ["N", 0.4545, 0.0169, 0.4591], ["N", 0.3388, 0.392, 0.8583], ["Si", 0.5572, 0.9674, 0.286], ["O", 0.4131, 0.1653, 0.6945], ["N", 0.9721, 0.0266, 0.5147], ["N", 0.4377, 0.5815, 0.7799], ["O", 0.6959, 0.1604, 0.626], ["Si", 0.8892, 0.8426, 0.5208], ["O", 0.2581, 0.2171, 0.545], ["N", 0.9592, 0.4332, 0.6142], ["N", 0.7533, 0.3669, 0.564], ["N", 0.5291, 0.3446, 0.3372], ["O", 0.2132, 0.9039, 0.7315], ["N", 0.1773, 0.013, 0.6412], ["Si", 0.7491, 0.8332, 0.6124], ["O", 0.8102, 0.3383, 0.4859], ["Si", 0.0143, 0.9896, 0.8175], ["Si", 0.1278, 0.7312, 0.7389], ["N", 0.2162, 0.0289, 0.4792], ["N", 0.8808, 0.2203, 0.3401], ["Si", 0.3837, 0.8352, 0.2224], ["Si", 0.9072, 0.3425, 0.8334], ["Si", 0.3924, 0.1272, 0.4675], ["N", 0.1538, 0.2831, 0.2959], ["Si", 0.4441, 0.3175, 0.5523], ["Si", 0.0022, 0.9539, 0.6285], ["Si", 0.1727, 0.3248, 0.8499], ["H", 0.571, 0.5898, 0.2481], ["H", 0.8123, 0.7683, 0.214], ["H", 0.0445, 0.3974, 0.2281], ["H", 0.4723, 0.2849, 0.2213], ["H", 0.0719, 0.6163, 0.909], ["H", 0.5365, 0.3729, 0.8796], ["H", 0.1816, 0.9648, 0.8655], ["H", 0.3794, 0.7122, 0.893]]}, "definitions": "The barrier for holes is the channel's valence edge less the insulator's, and that for electrons is the insulator's conduction edge less the channel's. By our own rule, the glass's valence edge passes over one filled level for every 20 anions, which in oxides usually puts it 0.2 to 0.7 eV under the highest, and with nitrogen can put it further. Its conduction edge passes over up to as many empty levels that are spread over fewer than ten atoms.", "notes_on_the_results": {"why_null": "Most of this design's stacks have no gap, so charge can cross their interfaces and pin the line-up. The mean barriers are left null, as are those of each stack with no gap."}, "run_times": ["r²SCAN and HSE06 on the channel in our DFT code, 2 runs (3 to 12 atoms): 8 to 30 s each on 16 vCPUs (AMD EPYC, Intel Xeon).", "melt, quench and vibrations of the glass with PET-MAD, 6 runs (129 atoms): 2,822 to 3,154 s each on 4 vCPUs (AMD EPYC).", "r²SCAN relaxation of the glass in our DFT code, 5 runs (129 atoms): 83 to 142 s each on 16 vCPUs (AMD EPYC, Intel Xeon).", "levels of the glass in our DFT code, once with HSE06 and twice with dielectric-dependent PBE0, 5 runs (129 atoms): 141 to 441 s each on 16 vCPUs (AMD EPYC, Intel Xeon).", "r²SCAN relaxation of the glass in our DFT code, with no result: 363 s on 16 vCPUs (Intel Xeon).", "melt and quench of the film with PET-MAD, 16 runs (150 atoms): 1,749 to 3,215 s each on 4 vCPUs (AMD EPYC).", "relaxation of the sheet on the film with PET-MAD and D3, 16 runs (186 atoms): 266 to 916 s each on 4 vCPUs (AMD EPYC, Intel Xeon).", "r²SCAN+rVV10 relaxation of the stack in our DFT code, 16 runs (186 atoms): 59 to 168 s each on 16 vCPUs (AMD EPYC)."]}